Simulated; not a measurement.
{"formula": "C12H9ClN2O4", "space_group": "P-1", "property": "Bader charges", "method": {"name": "r²SCAN+rVV10, with Bader's analysis of the density", "program": "our DFT code", "known_error": "In our tests on over 100 crystals, our DFT code's and VASP's mean charges of an element differed by 0.01 e in the median, and by about 0.3 e at most, in perchlorates, where our DFT code's match a calculation with all the electrons."}, "notes": ["Sites are numbered by element in the order of the structure's list, and are given only where an element's atoms differ by 0.05 e or more.", "A Bader charge is not an oxidation state: in a salt it's usually smaller, and in an alloy it also counts how the atoms share the space.", "Our own script averages the atoms' charges, and gives any maximum of the density on a bond between two like atoms of a non-metal or metalloid to those atoms."], "caution": "The crystal's structure or ground state is in some doubt; see the notes after the results.", "structure": {"cell": {"a": 6.814, "b": 7.717, "c": 11.088, "alpha": 81.92, "beta": 78.97, "gamma": 77.07}, "sites": [["C", "2i", 0.0015, 0.144, 0.2708], ["C", "2i", 0.0589, 0.2167, 0.4676], ["C", "2i", 0.0702, 0.7606, 0.6219], ["C", "2i", 0.1948, 0.0303, 0.2546], ["C", "2i", 0.2456, 0.1044, 0.4508], ["C", "2i", 0.3117, 0.7271, 0.7986], ["C", "2i", 0.3136, 0.0109, 0.3443], ["C", "2i", 0.3102, 0.5035, 0.2389], ["C", "2i", 0.374, 0.6339, 0.6894], ["C", "2i", 0.3726, 0.4076, 0.1332], ["C", "2i", 0.4412, 0.7065, 0.8862], ["C", "2i", 0.4324, 0.4831, 0.3263], ["H", "2i", 0.0062, 0.2894, 0.5483], ["H", "2i", 0.0747, 0.8984, 0.8906], ["H", "2i", 0.1621, 0.5926, 0.2502], ["H", "2i", 0.2477, 0.961, 0.1723], ["H", "2i", 0.2703, 0.4256, 0.0666], ["H", "2i", 0.3423, 0.088, 0.5203], ["H", "2i", 0.3939, 0.7803, 0.9665], ["H", "2i", 0.3866, 0.5516, 0.4093], ["H", "2i", 0.4628, 0.9229, 0.3319], ["O", "2i", -0.0006, 0.165, 0.9229], ["O", "2i", 0.1291, 0.4305, 0.8798], ["O", "2i", 0.2, 0.2258, 0.729], ["O", "2i", 0.3539, 0.1504, 0.9091], ["N", "2i", 0.1248, 0.8328, 0.8126], ["N", "2i", 0.2544, 0.6532, 0.6045], ["Cl", "2i", 0.1731, 0.2442, 0.8599]], "relaxed_in": "r²SCAN+rVV10", "starting_structure": "a measured one from the Crystallography Open Database"}, "values": {"mean_charges_e": {"C": 0.17, "H": 0.15, "O": -1.05, "N": -1.28, "Cl": 3.3}, "charges_of_unlike_sites_e": {"C1": 0.48, "C2": -0.01, "C3": 0.59, "C4": 0.02, "C5": -0.02, "C6": 0.49, "C7": -0.03, "C8": -0.02, "C9": 0.61, "C10": -0.02, "C11": 0.03, "C12": -0.02, "H1": 0.1, "H2": 0.53, "H3": 0.09, "H4": 0.12, "H5": 0.12, "H6": 0.07, "H7": 0.12, "H8": 0.13, "H9": 0.11, "N1": -1.34, "N2": -1.23}, "mean_basin_volumes_Å3": {"C": 10.2, "H": 5.7, "O": 16.7, "N": 14.5, "Cl": 5.4}}, "ground_state": {"method": "r²SCAN+rVV10", "program": "our DFT code", "energy_above_hull_meV_per_atom": 531, "magnetic_order": "none"}, "notes_on_the_results": {"notes": ["The remaining notes are on the crystal's structure and ground state.", "The crystal's relaxation moved far from the starting structure.", "Its volume ends 7% smaller than in the measured structure from which it began. The calculation leaves out thermal and zero-point expansion.", "In our tests on crystals of molecules, so narrow a gap in r²SCAN+rVV10 was typically 25 to 40% narrower than HSE06's, which may itself be too narrow."]}, "run_times": {"this_property": ["Our DFT code, r²SCAN+rVV10 single point with Bader charges (56 atoms, 72 k-points): 35 s on 16 vCPUs (AMD EPYC)."]}}